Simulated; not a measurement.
{"material": "amorphous Mg₀.₉Nb₀.₁O₁.₁₅ on Si₃Ge", "family": "amorphous insulators on silicon, germanium and other cubic channels", "design": {"channel": "Si3Ge", "host": "Mg", "guest": "Nb", "share": 0.1, "nitrogen": 0}, "what": "one periodic stack of amorphous Mg₀.₉Nb₀.₁O₁.₁₅ and Si₃Ge(001), with two interfaces", "formula": "Mg59Nb6Ge24O90Si64", "method": "A stack is periodic, with two abrupt interfaces on Si₃Ge(001), and has no native oxide, interlayer, hydrogen or fixed charge. The insulator has just enough extra anions to take the electrons of the faces' cut bonds. The channel is an unstrained, ordered cell of eight atoms, and not a random alloy. The insulator was melted and quenched between the faces by the learned potential PET-MAD, with every mass set to 25 u, under restraints that keep the channel whole, its back bonds free of anions, the anions apart and the film unpolarised. Then r²SCAN relaxed it for up to about eight steps at one k-point, with the channel's inner planes held, and lined up the two sides by the potentials at their atoms. The insulator's edges are medians over 6 cells of the glass alone, which PET-MAD quenched and r²SCAN relaxed. They are from PBE0 with 1/ε∞ of exact exchange, in one snapshot of PET-MAD's zero-point and 300 K vibrations. The channel's edges are HSE06's at r²SCAN's lattice, with the valence edge raised as spin–orbit coupling raises r²SCAN's. The code is our DFT code, but for the channel's lattice and spin–orbit shift and the glass's ε∞, which are VASP's.", "check_against_measurements": {"summary": "This method failed its check, against internal photoemission from one group on 12 channels and photoemission from seven groups on silicon. Between channels, a change in the insulator's conduction edge over the channel's valence edge was 0.68 eV off (root mean square), where 0.5 was allowed and predicting no change gives 0.70. A change of insulator was 0.69 eV off for electrons, against 0.64, and 0.87 for holes, against 0.92. Without silica, both were about twice as far off as predicting no change. Against internal photoemission, the conduction edges of insulators other than silica lay 0.5 eV too low on silicon, on average, and 0.5 eV too high on germanium. Barriers for holes were 0.7 eV too high on average, and Al₂O₃'s and HfO₂'s on silicon 0.9 to 2.3 eV too high. Nine of the alloy channels weren't compared, SiGe among them. The channel's gap, which the barrier for electrons subtracts, is unchecked, as are the density, the permittivity and the bonds.", "properties": {}}, "caveats": ["The potential feels no long-range field, and it sets where the ions near the interface end up, and so the interface's dipole. Melting eight pairs again in r²SCAN moved their mean barriers by up to 0.7 eV, and the standard errors leave that out.", "A stack has a gap if r²SCAN gives it over 0.3 eV at its one k-point. The others are averaged in, and the mean is unsound if they are the majority.", "By our own rule, a cell is partly crystallised if its cations' strongest Bragg peak is over half a perfect crystal's. Glassy ones have 0.15 to 0.4 of it, and some lie between.", "The hybrid's gaps of these glasses can miss those of real films by about 2 eV either way. Silica's is 9.9 eV against a measured 8.9 (Afanas'ev and Stesmans, 2000)."], "against_photoemission": "This very pair wasn't compared. In the check's MgO on Si, the insulator's conduction edge over the channel's valence edge is 0.80 eV below one group's measured value, and the barrier for holes is 0.31 eV above what follows from that group's gap of the insulator. This design may miss by another amount.", "this_stack": {"electron_barrier_ev": 1.684, "hole_barrier_ev": 3.156, "r2scan_gap_at_one_k_point_ev": 1.081}, "mean_of_all_stacks": {"electron_barrier_ev": 1.575, "hole_barrier_ev": 3.265, "percent_with_a_gap": 100.0}, "partly_crystallised": false, "strongest_bragg_peak_of_the_cations": 0.25, "mean_atom_of_the_channel_faces": {"bonds_to_insulator_anions": 2.0, "bonds_to_insulator_cations": 0.125, "bonds_along_the_face": 0.0, "share_with_under_four_bonds": 0.0}, "largest_force_left_ev_angstrom": 0.078, "quench_ps": 14.1, "structure_from_learned_potential": {"lattice_angstrom": [[10.99, 0.0, 0.0], [0.0, 10.99, 0.0], [0.0, 0.0, 31.358]], "sites_fractional": [["Si", 0.0182, 0.0317, 0.4359], ["Si", 0.2327, 0.2341, 0.4378], ["Si", 0.0304, 0.5411, 0.4414], ["Si", 0.2499, 0.7389, 0.4388], ["Si", 0.5345, 0.0508, 0.4441], ["Si", 0.7459, 0.2538, 0.4349], ["Si", 0.5284, 0.5472, 0.4457], ["Si", 0.7536, 0.7376, 0.446], ["Ge", 0.1249, 0.3837, 0.3977], ["Si", 0.384, 0.1337, 0.3963], ["Ge", 0.1294, 0.8793, 0.3976], ["Si", 0.3893, 0.6361, 0.3956], ["Ge", 0.6169, 0.3876, 0.3982], ["Si", 0.8783, 0.1361, 0.3924], ["Ge", 0.6347, 0.8857, 0.4036], ["Si", 0.8809, 0.633, 0.3968], ["Si", 0.0041, 0.2576, 0.3503], ["Ge", 0.2567, 0.0035, 0.3517], ["Si", 0.0027, 0.7552, 0.3516], ["Ge", 0.259, 0.5054, 0.3521], ["Si", 0.5007, 0.2581, 0.3511], ["Ge", 0.7537, 0.0022, 0.3516], ["Si", 0.5094, 0.7617, 0.3527], ["Ge", 0.7537, 0.5039, 0.3522], ["Si", 0.1236, 0.1264, 0.3067], ["Si", 0.3764, 0.3736, 0.3067], ["Si", 0.1236, 0.6264, 0.3067], ["Si", 0.3764, 0.8736, 0.3067], ["Si", 0.6236, 0.1264, 0.3067], ["Si", 0.8764, 0.3736, 0.3067], ["Si", 0.6236, 0.6264, 0.3067], ["Si", 0.8764, 0.8736, 0.3067], ["Si", 0.9986, 0.0014, 0.2638], ["Si", 0.2514, 0.2486, 0.2638], ["Si", 0.9986, 0.5014, 0.2638], ["Si", 0.2514, 0.7486, 0.2638], ["Si", 0.4986, 0.0014, 0.2638], ["Si", 0.7514, 0.2486, 0.2638], ["Si", 0.4986, 0.5014, 0.2638], ["Si", 0.7514, 0.7486, 0.2638], ["Ge", 0.1236, 0.3736, 0.22], ["Si", 0.3764, 0.1264, 0.22], ["Ge", 0.1236, 0.8736, 0.22], ["Si", 0.3764, 0.6264, 0.22], ["Ge", 0.6236, 0.3736, 0.22], ["Si", 0.8764, 0.1264, 0.22], ["Ge", 0.6236, 0.8736, 0.22], ["Si", 0.8764, 0.6264, 0.22], ["Si", 0.9986, 0.2486, 0.1752], ["Ge", 0.2514, 0.0014, 0.1752], ["Si", 0.9986, 0.7486, 0.1752], ["Ge", 0.2514, 0.5014, 0.1752], ["Si", 0.4986, 0.2486, 0.1752], ["Ge", 0.7514, 0.0014, 0.1752], ["Si", 0.4986, 0.7486, 0.1752], ["Ge", 0.7514, 0.5014, 0.1752], ["Si", 0.1236, 0.1264, 0.1314], ["Si", 0.3764, 0.3736, 0.1314], ["Si", 0.1236, 0.6264, 0.1314], ["Si", 0.3764, 0.8736, 0.1314], ["Si", 0.6236, 0.1264, 0.1314], ["Si", 0.8764, 0.3736, 0.1314], ["Si", 0.6236, 0.6264, 0.1314], ["Si", 0.8764, 0.8736, 0.1314], ["Si", 0.0057, 0.9949, 0.0889], ["Si", 0.2498, 0.252, 0.0867], ["Si", 0.0031, 0.4971, 0.0876], ["Si", 0.2511, 0.7493, 0.0876], ["Si", 0.4945, 0.0044, 0.0873], ["Si", 0.75, 0.2491, 0.0881], ["Si", 0.5056, 0.4935, 0.0885], ["Si", 0.7503, 0.7484, 0.0908], ["Ge", 0.1228, 0.3734, 0.0393], ["Si", 0.3776, 0.1354, 0.0415], ["Ge", 0.1272, 0.8705, 0.0407], ["Si", 0.3803, 0.6209, 0.0482], ["Ge", 0.62, 0.3601, 0.0404], ["Si", 0.8832, 0.1255, 0.0489], ["Ge", 0.6161, 0.8654, 0.0478], ["Si", 0.8789, 0.6285, 0.0483], ["Si", 0.0069, 0.2256, 0.9993], ["Ge", 0.2336, 0.0273, 0.997], ["Si", 0.978, 0.7595, 0.0006], ["Ge", 0.2792, 0.4906, 0.9986], ["Si", 0.4789, 0.2634, 0.9896], ["Ge", 0.7665, 0.9808, 0.0098], ["Si", 0.5105, 0.7243, 0.0024], ["Ge", 0.7378, 0.5185, 0.0049], ["O", 0.1454, 0.6351, 0.449], ["O", 0.061, 0.9364, 0.6416], ["Mg", 0.2108, 0.8526, 0.5326], ["O", 0.473, 0.7656, 0.8608], ["O", 0.7492, 0.2147, 0.6351], ["Mg", 0.5866, 0.8997, 0.9358], ["Mg", 0.7922, 0.5993, 0.6958], ["Mg", 0.5412, 0.0942, 0.8269], ["Nb", 0.8167, 0.7491, 0.7809], ["O", 0.4711, 0.2091, 0.7488], ["Mg", 0.5355, 0.6166, 0.8311], ["Mg", 0.5041, 0.5247, 0.7523], ["Mg", 0.1043, 0.2565, 0.6703], ["Mg", 0.2508, 0.3882, 0.6062], ["Mg", 0.3846, 0.1363, 0.6149], ["O", 0.5335, 0.9699, 0.6152], ["O", 0.5288, 0.5415, 0.8891], ["Mg", 0.3773, 0.6621, 0.9058], ["O", 0.7487, 0.6385, 0.8217], ["O", 0.5951, 0.4864, 0.5995], ["Mg", 0.4379, 0.3226, 0.6962], ["O", 0.0725, 0.2427, 0.8762], ["Mg", 0.655, 0.6234, 0.9236], ["O", 0.5641, 0.4286, 0.8013], ["Mg", 0.6082, 0.2987, 0.6004], ["O", 0.2791, 0.0135, 0.8636], ["Mg", 0.3443, 0.1249, 0.5185], ["Mg", 0.1278, 0.0539, 0.5971], ["O", 0.5765, 0.4726, 0.6979], ["O", 0.781, 0.5122, 0.9511], ["Mg", 0.1146, 0.6013, 0.917], ["O", 0.4669, 0.961, 0.7944], ["O", 0.7241, 0.1847, 0.7174], ["O", 0.6372, 0.6462, 0.4583], ["Mg", 0.1222, 0.3908, 0.5154], ["O", 0.9589, 0.8141, 0.8132], ["Mg", 0.3858, 0.3087, 0.794], ["Mg", 0.9722, 0.5085, 0.6203], ["Mg", 0.268, 0.5841, 0.6638], ["O", 0.3346, 0.8978, 0.7143], ["O", 0.2194, 0.809, 0.7959], ["Mg", 0.4409, 0.037, 0.7393], ["O", 0.1248, 0.1346, 0.4525], ["Mg", 0.6842, 0.1319, 0.9128], ["Nb", 0.8424, 0.2694, 0.6819], ["O", 0.8384, 0.1032, 0.8792], ["Mg", 0.9562, 0.4552, 0.756], ["Mg", 0.7284, 0.0285, 0.7568], ["Mg", 0.403, 0.105, 0.9005], ["O", 0.5236, 0.2047, 0.9452], ["Mg", 0.6323, 0.278, 0.7639], ["O", 0.3619, 0.4236, 0.7436], ["Mg", 0.6258, 0.8571, 0.8573], ["O", 0.1982, 0.286, 0.8037], ["Mg", 0.3533, 0.8738, 0.832], ["O", 0.4602, 0.6818, 0.7741], ["O", 0.8647, 0.5358, 0.5674], ["O", 0.5935, 0.9606, 0.7167], ["O", 0.618, 0.6271, 0.989], ["O", 0.4658, 0.5292, 0.4929], ["O", 0.7406, 0.3496, 0.877], ["O", 0.3787, 0.4481, 0.6481], ["Mg", 0.3966, 0.3855, 0.522], ["O", 0.9972, 0.5115, 0.4915], ["O", 0.201, 0.1191, 0.7093], ["O", 0.8302, 0.7692, 0.4888], ["O", 0.5642, 0.0131, 0.8857], ["O", 0.9658, 0.9966, 0.4822], ["O", 0.1496, 0.535, 0.6216], ["O", 0.4692, 0.775, 0.9562], ["Mg", 0.1318, 0.6888, 0.8282], ["Mg", 0.6284, 0.0876, 0.6665], ["O", 0.7157, 0.792, 0.9085], ["Mg", 0.8858, 0.8361, 0.9247], ["Mg", 0.3069, 0.7422, 0.7481], ["O", 0.4154, 0.6893, 0.6534], ["O", 0.8245, 0.7963, 0.5767], ["Mg", 0.559, 0.8293, 0.7642], ["O", 0.961, 0.0522, 0.5695], ["Mg", 0.4063, 0.835, 0.6141], ["O", 0.2573, 0.578, 0.9533], ["O", 0.8404, 0.8977, 0.7324], ["O", 0.9167, 0.6351, 0.7464], ["O", 0.7283, 0.2725, 0.553], ["Nb", 0.0978, 0.3968, 0.8454], ["O", 0.6953, 0.1527, 0.8021], ["Mg", 0.8521, 0.3879, 0.5248], ["O", 0.4493, 0.2328, 0.8513], ["Mg", 0.0388, 0.701, 0.706], ["O", 0.701, 0.0197, 0.9611], ["O", 0.2781, 0.2789, 0.4861], ["O", 0.505, 0.215, 0.6502], ["O", 0.8768, 0.8683, 0.9887], ["O", 0.0848, 0.8753, 0.7171], ["Mg", 0.9358, 0.9816, 0.8449], ["O", 0.2135, 0.2172, 0.6208], ["O", 0.9368, 0.6629, 0.6557], ["O", 0.6477, 0.1519, 0.4579], ["O", 0.2945, 0.9968, 0.9468], ["Mg", 0.9319, 0.66, 0.5274], ["O", 0.673, 0.6711, 0.6506], ["O", 0.8158, 0.3355, 0.4679], ["O", 0.69, 0.7106, 0.7367], ["O", 0.7072, 0.8804, 0.8025], ["Mg", 0.0815, 0.9057, 0.778], ["O", 0.2069, 0.0333, 0.54], ["Mg", 0.1995, 0.6233, 0.5699], ["O", 0.1987, 0.6305, 0.7169], ["O", 0.9589, 0.3297, 0.6367], ["O", 0.914, 0.3634, 0.8079], ["Mg", 0.1754, 0.1351, 0.8391], ["O", 0.0703, 0.7467, 0.5554], ["O", 0.8271, 0.4232, 0.7091], ["Mg", 0.1883, 0.9051, 0.9038], ["Mg", 0.4448, 0.7056, 0.524], ["Mg", 0.7009, 0.8348, 0.6905], ["Mg", 0.5592, 0.3753, 0.8654], ["Nb", 0.5302, 0.5577, 0.6488], ["Mg", 0.8803, 0.2104, 0.5839], ["Mg", 0.723, 0.6305, 0.5874], ["Nb", 0.6752, 0.8965, 0.5899], ["Mg", 0.8228, 0.4851, 0.8422], ["Mg", 0.1991, 0.4715, 0.7489], ["O", 0.3101, 0.7845, 0.4833], ["O", 0.0034, 0.7087, 0.9531], ["Mg", 0.978, 0.7948, 0.6102], ["Mg", 0.8197, 0.2308, 0.8366], ["O", 0.0134, 0.9479, 0.9011], ["O", 0.2549, 0.4598, 0.5485], ["O", 0.7053, 0.9997, 0.5451], ["O", 0.9285, 0.2617, 0.9573], ["O", 0.7612, 0.9426, 0.6446], ["Mg", 0.0489, 0.1199, 0.5192], ["O", 0.0018, 0.2851, 0.5383], ["O", 0.5827, 0.7574, 0.569], ["Nb", 0.2048, 0.9664, 0.6842], ["O", 0.2915, 0.9771, 0.6305], ["O", 0.0461, 0.067, 0.8006], ["Mg", 0.6208, 0.1526, 0.5245], ["O", 0.0809, 0.3563, 0.7239], ["O", 0.2146, 0.4768, 0.8732], ["O", 0.9742, 0.4934, 0.8826], ["O", 0.2042, 0.7321, 0.885], ["Mg", 0.0891, 0.2007, 0.7571], ["Mg", 0.9882, 0.1263, 0.9156], ["Mg", 0.8726, 0.9276, 0.5291], ["O", 0.0985, 0.5267, 0.7986], ["Mg", 0.9252, 0.9719, 0.6835], ["O", 0.4789, 0.0403, 0.4918], ["O", 0.4556, 0.2301, 0.5554], ["O", 0.3808, 0.371, 0.9811], ["Mg", 0.8678, 0.3904, 0.9207], ["O", 0.3241, 0.7508, 0.5675], ["O", 0.9623, 0.1489, 0.6968], ["O", 0.102, 0.1239, 0.9789]]}, "structure_after_r2scan": {"lattice_angstrom": [[10.99, 0.0, 0.0], [0.0, 10.99, 0.0], [0.0, 0.0, 31.358]], "sites_fractional": [["Si", 0.0118, 0.0214, 0.4343], ["Si", 0.2281, 0.2214, 0.4367], ["Si", 0.0274, 0.5315, 0.4404], ["Si", 0.2453, 0.7307, 0.4372], ["Si", 0.5292, 0.0405, 0.4411], ["Si", 0.74, 0.2446, 0.4336], ["Si", 0.5228, 0.535, 0.4432], ["Si", 0.7481, 0.7247, 0.4439], ["Ge", 0.1233, 0.3755, 0.3977], ["Si", 0.381, 0.1281, 0.3948], ["Ge", 0.1261, 0.8728, 0.3966], ["Si", 0.3864, 0.6306, 0.3947], ["Ge", 0.6138, 0.3794, 0.3968], ["Si", 0.8757, 0.1308, 0.3917], ["Ge", 0.632, 0.8771, 0.4029], ["Si", 0.8792, 0.6251, 0.3959], ["Si", 0.0012, 0.2535, 0.3499], ["Ge", 0.2531, 0.9999, 0.3508], ["Si", 0.9995, 0.7504, 0.3509], ["Ge", 0.2558, 0.5015, 0.3517], ["Si", 0.4974, 0.2541, 0.3499], ["Ge", 0.7505, 0.9984, 0.3509], ["Si", 0.5065, 0.7573, 0.352], ["Ge", 0.7508, 0.5002, 0.3514], ["Si", 0.1236, 0.1264, 0.3067], ["Si", 0.3764, 0.3736, 0.3067], ["Si", 0.1236, 0.6264, 0.3067], ["Si", 0.3764, 0.8736, 0.3067], ["Si", 0.6236, 0.1264, 0.3067], ["Si", 0.8764, 0.3736, 0.3067], ["Si", 0.6236, 0.6264, 0.3067], ["Si", 0.8764, 0.8736, 0.3067], ["Si", 0.9986, 0.0014, 0.2638], ["Si", 0.2514, 0.2486, 0.2638], ["Si", 0.9986, 0.5014, 0.2638], ["Si", 0.2514, 0.7486, 0.2638], ["Si", 0.4986, 0.0014, 0.2638], ["Si", 0.7514, 0.2486, 0.2638], ["Si", 0.4986, 0.5014, 0.2638], ["Si", 0.7514, 0.7486, 0.2638], ["Ge", 0.1236, 0.3736, 0.22], ["Si", 0.3764, 0.1264, 0.22], ["Ge", 0.1236, 0.8736, 0.22], ["Si", 0.3764, 0.6264, 0.22], ["Ge", 0.6236, 0.3736, 0.22], ["Si", 0.8764, 0.1264, 0.22], ["Ge", 0.6236, 0.8736, 0.22], ["Si", 0.8764, 0.6264, 0.22], ["Si", 0.9986, 0.2486, 0.1752], ["Ge", 0.2514, 0.0014, 0.1752], ["Si", 0.9986, 0.7486, 0.1752], ["Ge", 0.2514, 0.5014, 0.1752], ["Si", 0.4986, 0.2486, 0.1752], ["Ge", 0.7514, 0.0014, 0.1752], ["Si", 0.4986, 0.7486, 0.1752], ["Ge", 0.7514, 0.5014, 0.1752], ["Si", 0.1236, 0.1264, 0.1314], ["Si", 0.3764, 0.3736, 0.1314], ["Si", 0.1236, 0.6264, 0.1314], ["Si", 0.3764, 0.8736, 0.1314], ["Si", 0.6236, 0.1264, 0.1314], ["Si", 0.8764, 0.3736, 0.1314], ["Si", 0.6236, 0.6264, 0.1314], ["Si", 0.8764, 0.8736, 0.1314], ["Si", 0.0044, 0.9952, 0.0885], ["Si", 0.2465, 0.2539, 0.0862], ["Si", 0.0011, 0.4982, 0.087], ["Si", 0.2507, 0.7491, 0.0877], ["Si", 0.4934, 0.0042, 0.0874], ["Si", 0.7491, 0.2491, 0.0878], ["Si", 0.5063, 0.4923, 0.0885], ["Si", 0.7484, 0.7498, 0.0903], ["Ge", 0.1172, 0.3741, 0.037], ["Si", 0.3722, 0.1325, 0.0419], ["Ge", 0.1249, 0.8687, 0.0403], ["Si", 0.3809, 0.6208, 0.0488], ["Ge", 0.6176, 0.357, 0.0389], ["Si", 0.8799, 0.1247, 0.048], ["Ge", 0.6146, 0.8675, 0.0466], ["Si", 0.8738, 0.6273, 0.0474], ["Si", 1.0, 0.2224, 0.997], ["Ge", 0.2278, 0.0265, 0.997], ["Si", 0.9722, 0.7608, 0.001], ["Ge", 0.2827, 0.4884, 0.9997], ["Si", 0.4705, 0.2563, 0.9898], ["Ge", 0.7627, 0.9836, 0.0078], ["Si", 0.5104, 0.7228, 0.0026], ["Ge", 0.7329, 0.5168, 0.0039], ["O", 0.1395, 0.6287, 0.4471], ["O", 0.0415, 0.9013, 0.6411], ["Mg", 0.2006, 0.8281, 0.5322], ["O", 0.4678, 0.7581, 0.8615], ["O", 0.7286, 0.1809, 0.6327], ["Mg", 0.583, 0.8975, 0.9353], ["Mg", 0.7669, 0.5691, 0.6944], ["Mg", 0.5089, 0.0733, 0.8236], ["Nb", 0.7912, 0.7269, 0.7782], ["O", 0.4507, 0.1813, 0.7478], ["Mg", 0.5289, 0.6137, 0.8317], ["Mg", 0.5023, 0.5011, 0.7531], ["Mg", 0.0848, 0.2222, 0.6678], ["Mg", 0.2331, 0.3573, 0.6042], ["Mg", 0.3648, 0.1008, 0.6158], ["O", 0.5135, 0.9394, 0.6102], ["O", 0.5257, 0.5274, 0.8871], ["Mg", 0.3828, 0.6686, 0.9092], ["O", 0.7181, 0.6215, 0.8197], ["O", 0.5716, 0.4542, 0.5971], ["Mg", 0.4215, 0.296, 0.6958], ["O", 0.0526, 0.2289, 0.8725], ["Mg", 0.655, 0.6144, 0.9205], ["O", 0.5889, 0.4027, 0.7993], ["Mg", 0.5892, 0.2661, 0.5977], ["O", 0.2668, 0.0022, 0.862], ["Mg", 0.337, 0.1041, 0.5174], ["Mg", 0.1144, 0.0197, 0.5968], ["O", 0.5582, 0.4414, 0.6961], ["O", 0.772, 0.5005, 0.9497], ["Mg", 0.1269, 0.6152, 0.9227], ["O", 0.4344, 0.9379, 0.7915], ["O", 0.7053, 0.1511, 0.715], ["O", 0.6338, 0.6309, 0.4555], ["Mg", 0.1128, 0.3699, 0.5132], ["O", 0.9219, 0.8029, 0.8106], ["Mg", 0.3549, 0.2756, 0.7909], ["Mg", 0.9538, 0.4764, 0.6197], ["Mg", 0.2461, 0.5496, 0.6635], ["O", 0.3105, 0.857, 0.714], ["O", 0.1986, 0.7687, 0.7976], ["Mg", 0.4134, 0.0105, 0.7359], ["O", 0.1204, 0.121, 0.4507], ["Mg", 0.6684, 0.1276, 0.9084], ["Nb", 0.8224, 0.2355, 0.6791], ["O", 0.8268, 0.0773, 0.8764], ["Mg", 0.9351, 0.4246, 0.7508], ["Mg", 0.6996, 0.9958, 0.7542], ["Mg", 0.388, 0.0927, 0.9003], ["O", 0.5062, 0.1939, 0.9449], ["Mg", 0.6157, 0.247, 0.7613], ["O", 0.3532, 0.4031, 0.7459], ["Mg", 0.6177, 0.8513, 0.8561], ["O", 0.1737, 0.2655, 0.7987], ["Mg", 0.3312, 0.85, 0.8329], ["O", 0.4378, 0.6517, 0.7767], ["O", 0.8488, 0.5094, 0.5659], ["O", 0.5646, 0.9319, 0.7129], ["O", 0.6148, 0.6256, 0.9865], ["O", 0.4603, 0.5108, 0.4903], ["O", 0.6998, 0.2953, 0.8788], ["O", 0.3575, 0.4144, 0.6479], ["Mg", 0.391, 0.367, 0.5213], ["O", 0.9952, 0.4983, 0.4901], ["O", 0.1859, 0.0839, 0.7084], ["O", 0.8241, 0.7529, 0.4871], ["O", 0.5492, 0.0043, 0.8841], ["O", 0.9564, 0.9832, 0.48], ["O", 0.1309, 0.5046, 0.6193], ["O", 0.4646, 0.7766, 0.9572], ["Mg", 0.1456, 0.6378, 0.8337], ["Mg", 0.609, 0.0561, 0.6642], ["O", 0.7091, 0.786, 0.9075], ["Mg", 0.8771, 0.832, 0.9241], ["Mg", 0.2834, 0.7027, 0.7488], ["O", 0.3934, 0.6554, 0.6515], ["O", 0.8105, 0.7685, 0.5747], ["Mg", 0.5279, 0.803, 0.7621], ["O", 0.952, 0.0259, 0.5676], ["Mg", 0.387, 0.805, 0.6144], ["O", 0.2706, 0.5759, 0.9534], ["O", 0.8106, 0.8641, 0.729], ["O", 0.8879, 0.6051, 0.7453], ["O", 0.7186, 0.2446, 0.5516], ["Nb", 0.0377, 0.3835, 0.8433], ["O", 0.6689, 0.1186, 0.7996], ["Mg", 0.8394, 0.3621, 0.5254], ["O", 0.4224, 0.2188, 0.8482], ["Mg", 0.0159, 0.6669, 0.7062], ["O", 0.6993, 0.0195, 0.9582], ["O", 0.2731, 0.2604, 0.4852], ["O", 0.4844, 0.1827, 0.6498], ["O", 0.8732, 0.869, 0.9873], ["O", 0.0599, 0.8417, 0.7177], ["Mg", 0.9283, 0.9623, 0.8436], ["O", 0.1961, 0.1854, 0.6191], ["O", 0.917, 0.6306, 0.6548], ["O", 0.6423, 0.1399, 0.4551], ["O", 0.2866, 0.9932, 0.9466], ["Mg", 0.9172, 0.6378, 0.5272], ["O", 0.6506, 0.6391, 0.6477], ["O", 0.8044, 0.3282, 0.4673], ["O", 0.6588, 0.6783, 0.734], ["O", 0.6732, 0.8535, 0.7974], ["Mg", 0.0651, 0.8699, 0.7793], ["O", 0.2004, 0.0097, 0.5395], ["Mg", 0.1858, 0.5969, 0.5691], ["O", 0.1753, 0.5934, 0.7164], ["O", 0.9397, 0.2946, 0.6334], ["O", 0.8826, 0.3271, 0.8011], ["Mg", 0.1602, 0.1223, 0.8368], ["O", 0.0579, 0.7229, 0.5546], ["O", 0.8079, 0.3921, 0.7041], ["Mg", 0.1818, 0.9016, 0.9043], ["Mg", 0.4335, 0.6828, 0.5229], ["Mg", 0.6719, 0.8028, 0.688], ["Mg", 0.5318, 0.3539, 0.866], ["Nb", 0.5087, 0.5244, 0.647], ["Mg", 0.868, 0.1818, 0.5827], ["Mg", 0.7037, 0.6004, 0.5856], ["Nb", 0.6598, 0.8681, 0.5865], ["Mg", 0.7538, 0.444, 0.8283], ["Mg", 0.1821, 0.4301, 0.7494], ["O", 0.3045, 0.7711, 0.4825], ["O", 0.001, 0.707, 0.9538], ["Mg", 0.9606, 0.7608, 0.6096], ["Mg", 0.7917, 0.1965, 0.8334], ["O", 0.0079, 0.9366, 0.9003], ["O", 0.2459, 0.4358, 0.5473], ["O", 0.6947, 0.9738, 0.5426], ["O", 0.9178, 0.2515, 0.9548], ["O", 0.7383, 0.9111, 0.6423], ["Mg", 0.0429, 0.0983, 0.5192], ["O", 0.9926, 0.263, 0.5362], ["O", 0.5724, 0.7273, 0.5645], ["Nb", 0.1822, 0.9293, 0.6847], ["O", 0.271, 0.9431, 0.6308], ["O", 0.0374, 0.0379, 0.799], ["Mg", 0.6124, 0.1279, 0.5222], ["O", 0.0625, 0.3246, 0.7198], ["O", 0.1317, 0.4958, 0.8751], ["O", 0.8981, 0.4493, 0.8699], ["O", 0.2161, 0.7318, 0.8862], ["Mg", 0.0703, 0.1703, 0.755], ["Mg", 0.9723, 0.1138, 0.9136], ["Mg", 0.8642, 0.9057, 0.5271], ["O", 0.0735, 0.4941, 0.7952], ["Mg", 0.903, 0.9376, 0.6823], ["O", 0.4724, 0.0256, 0.4885], ["O", 0.4493, 0.2087, 0.5532], ["O", 0.3777, 0.3677, 0.9802], ["Mg", 0.8258, 0.3644, 0.9179], ["O", 0.3113, 0.723, 0.5661], ["O", 0.9432, 0.1147, 0.6937], ["O", 0.097, 0.1212, 0.9777]]}, "definitions": "The barrier for holes is the channel's valence edge less the insulator's, and that for electrons is the insulator's conduction edge less the channel's. By our own rule, the glass's valence edge passes over one filled level for every 20 anions, which in oxides usually puts it 0.2 to 0.7 eV under the highest, and with nitrogen can put it further. Its conduction edge passes over up to as many empty levels that are spread over fewer than ten atoms.", "run_times": ["r²SCAN and HSE06 on the channel's crystal in our DFT code (8 atoms): 120 s on 16 vCPUs (Intel Xeon).", "melt, quench and vibrations of the glass with PET-MAD, 6 runs (125 atoms): 2,268 to 2,381 s each on 4 vCPUs (AMD EPYC).", "r²SCAN relaxation of the glass in our DFT code, 6 runs (125 atoms): 158 to 848 s each on 16 vCPUs (Intel Xeon).", "levels of the glass in our DFT code, once with HSE06 and twice with dielectric-dependent PBE0, 6 runs (125 atoms): 310 to 612 s each on 16 vCPUs (AMD EPYC, Intel Xeon).", "melt and quench of the insulator on the channel with PET-MAD, 10 runs (243 atoms): 955 to 2,153 s each on 16 vCPUs (AMD EPYC, Intel Xeon).", "r²SCAN relaxation of the stack in our DFT code, 10 runs (243 atoms): 120 to 474 s each on 16 vCPUs (AMD EPYC, Intel Xeon)."]}